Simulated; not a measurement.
{"formula": "AlTi7N8", "space_group": "Fm-3m", "property": "surface energy and work function", "of": {"face": "(3 1 1)", "terminations": ["AlTi3, with 4 N at 0.64 Å beneath it as cut", "4 N, with 4 Ti at 0.63 Å beneath it as cut"]}, "method": {"name": "r²SCAN on a slab", "program": "dft", "known_error": "In our r²SCAN tests, work functions were 0.2 eV too low on average and up to 0.7 (37 faces of 16 crystals), and five elements' mean surface energies within 21% of measurement; compounds' are untested."}, "notes": ["The surface stress is rough: in our test on one face of a metal, it went from 0.8 to 1.9 N/m with the mesh and the thickness.", "The slab's two sides differ, so its energy and stress are their means, and any pair of numbers is in the order of the terminations.", "The slab is bare and stoichiometric. A learned potential (PET-OMat) chose its cut and starting positions, from which r²SCAN relaxed it, with its middle held. A reconstruction may have been missed, and no other thickness was tried."], "values": {"mean_surface_energy_J_per_m2": 2.55, "work_function_eV": [3.43, 4.44], "mean_tensile_surface_stress_averaged_over_directions_N_per_m": 0.2, "outer_atoms_move_out_from_slab_middle_A": [{"Al": -0.11, "Ti": -0.2}, {"N": {"least": -0.23, "greatest": -0.11}}]}, "structure": {"cell": {"a": 8.427}, "sites": [["Al", "4a", 0, 0, 0], ["Ti", "4b", 0.5, 0.5, 0.5], ["Ti", "24d", 0, 0.25, 0.25], ["N", "8c", 0.25, 0.25, 0.25], ["N", "24e", 0.2422, 0, 0]], "relaxed_in": "r²SCAN", "starting_structure": "an ordered model of a disordered alloy, made by putting other elements into a structure from the Materials Project or the Crystallography Open Database and relaxing it with the learned potential PET-OMat", "slab": {"atoms": 80, "thickness_A": 12.7, "surface_cell": {"a": 5.96, "b": 10.32, "gamma": 106.8}}}, "ground_state": {"method": "r²SCAN", "program": "dft", "energy_above_hull_meV_per_atom": 72, "magnetic_order": "none"}, "notes_on_the_results": {"notes": ["The cut breaks 35.7 Ti–Ti (2.98 Å), 28.9 Ti–N (2.11 to 2.17 Å), 11.9 Al–Ti (2.98 Å) and 5.1 Al–N (2.04 Å) bonds per nm², for the two new faces together.", "Another cut of this face gives 2.67 J/m², as the mean of its two sides.", "Another cut of this face gives 2.44 J/m², as the mean of its two sides."]}, "run_times": {"this_property": ["The learned potential PET-OMat, first guess at the structure, which DFT may not use (16 atoms): 8 s on 4 vCPUs (Intel Xeon).", "The learned potential PET-OMat, screening and relaxations of candidate slabs, 4 runs: from 44 s (at most 112 atoms, 1 face) to 76 s (at most 112 atoms, 7 faces) on 16 vCPUs, summing to 4.0 min.", "r²SCAN relaxation in a fixed cell, 5 runs (cell with vacuum): from 23 s (48 atoms, 49 k-points, 5 steps) to 3.8 min (80 atoms, 28 k-points, 6 steps) on 16 vCPUs (AMD EPYC), summing to 12 min.", "r²SCAN single point, 6 runs: from 23 s (16 atoms, 1,600 k-points) to 4.1 min (80 atoms, 60 k-points, cell with vacuum) on 16 vCPUs (AMD EPYC), summing to 14 min.", "r²SCAN single point, 2 runs (16 atoms): 58 s (1,400 k-points) and 2.0 min (1,560 k-points) on 4 vCPUs (AMD EPYC).", "Together these used 8.3 vCPU-hours.", "These runs were for 5 cuts of its faces together."]}}